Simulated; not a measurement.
{"formula": "Sr3ZnGe3", "space_group": "C2/m", "property": "Bader charges", "method": {"name": "r²SCAN, with Bader's analysis of the density", "program": "our DFT code", "known_error": "In our tests on over 100 crystals, our DFT code's and VASP's mean charges of an element differed by 0.01 e in the median, and by about 0.3 e at most, in perchlorates, where our DFT code's match a calculation with all the electrons."}, "notes": ["Sites are numbered by element in the order of the structure's list, and are given only where an element's atoms differ by 0.05 e or more.", "A Bader charge is not an oxidation state: in a salt it's usually smaller, and in an alloy it also counts how the atoms share the space.", "Our own script averages the atoms' charges, and gives any maximum of the density on a bond between two like atoms of a non-metal or metalloid to those atoms.", "Electrons between the atoms, as in an electride, count as an atom's unless the density has a maximum there."], "values": {"mean_charges_e": {"Sr": 1.32, "Zn": -0.14, "Ge": -1.27}, "charges_of_unlike_sites_e": {"Ge1": -1.02, "Ge2": -1.31, "Ge3": -1.47}, "mean_basin_volumes_Å3": {"Sr": 20.8, "Zn": 20.6, "Ge": 33.5}}, "structure": {"cell": {"a": 11.137, "b": 4.764, "c": 14.88, "beta": 111.52}, "sites": [["Sr", "4i", 0.0375, 0, 0.3826], ["Sr", "4i", 0.0981, 0, 0.9226], ["Sr", "4i", 0.2477, 0, 0.2281], ["Zn", "4i", 0.2587, 0, 0.6018], ["Ge", "4i", 0.3688, 0, 0.4639], ["Ge", "4i", 0.3917, 0, 0.9238], ["Ge", "4i", 0.4527, 0, 0.7687]], "relaxed_in": "r²SCAN", "starting_structure": "a calculated one from the Alexandria database"}, "ground_state": {"method": "r²SCAN", "program": "our DFT code", "energy_above_hull_meV_per_atom": 50, "magnetic_order": "none"}, "run_times": {"this_property": ["Our DFT code, r²SCAN single point with Bader charges (14 atoms, 288 k-points): 36 s on 16 vCPUs (AMD EPYC)."]}}